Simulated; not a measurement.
{"formula": "Au5Sn7", "space_group": "C2/m", "property": "Mössbauer parameters", "of": {"nucleus": "119Sn"}, "method": {"name": "r²SCAN", "program": "dft", "known_error": "In our tests its isomer shifts missed 27 measured ones by 0.12 mm/s on average, and its splittings were typically a quarter off, and too large for tin(II)."}, "notes": ["The parameters are for atoms at rest. Velocities are for the γ ray of 23.87 keV. The splitting has the sign of eQVzz, for the excited level's tabulated quadrupole moment Q of −132 mb (Stone, IAEA, INDC(NDS)-0833, 2021). A site's number counts its element's sites in the structure's order.", "The isomer shift is against CaSnO₃ or SnO₂, from the density at the nucleus by a straight line that is fitted to the measured shifts of 27 sites. How well it ranks similar crystals hasn't been tested.", "Spin–orbit coupling is left out, which can move the gradients at and beside Au and Sn. In our tests it moved some heavy elements' by next to nothing, and Bi's in Bi₂Se₃ by over half."], "structure": {"cell": {"a": 13.917, "b": 3.812, "c": 11.34, "beta": 104.47}, "sites": [["Au", "2a", 0, 0, 0], ["Au", "4i", 0.1164, 0, 0.4141], ["Au", "4i", 0.3047, 0, 0.1934], ["Sn", "2d", 0, 0.5, 0.5], ["Sn", "4i", 0.0457, 0, 0.7797], ["Sn", "4i", 0.2494, 0, 0.641], ["Sn", "4i", 0.3399, 0, 0.9517]], "relaxed_in": "r²SCAN", "starting_structure": "a calculated one from the Alexandria database"}, "values": {"sites": {"Sn1": {"isomer_shift_mm_per_s": 2.84, "quadrupole_splitting_mm_per_s": -1.96, "Vzz_1e21_V_per_m2": 23.2, "asymmetry": 0.34, "Vzz_axis": "at 90° to its shortest bond (to Au)"}, "Sn2": {"isomer_shift_mm_per_s": 2.39, "quadrupole_splitting_mm_per_s": -0.97, "Vzz_1e21_V_per_m2": 10.8, "asymmetry": 0.72, "Vzz_axis": "along b"}, "Sn3": {"isomer_shift_mm_per_s": 2.42, "quadrupole_splitting_mm_per_s": 0.24, "Vzz_1e21_V_per_m2": -2.8, "asymmetry": 0.48, "Vzz_axis": "at 18° to its shortest bond (to Au)"}, "Sn4": {"isomer_shift_mm_per_s": 2.65, "quadrupole_splitting_mm_per_s": 0.39, "Vzz_1e21_V_per_m2": -4.33, "asymmetry": 0.75, "Vzz_axis": "at 42° to its shortest bond (to Au)"}}, "mean_isomer_shift_mm_per_s": 2.54}, "ground_state": {"method": "r²SCAN", "program": "dft", "energy_above_hull_meV_per_atom": 66, "magnetic_order": "none"}, "notes_on_the_results": {"notes": ["At Sn3, a coarser mesh of k-points changes the quadrupole splitting by 0.02 mm/s.", "By Löwdin's projections, Sn1's valence shell holds 1.79 s and 2.32 p electrons, of which the p orbital along the axis of Vzz holds 0.59 electrons, and the two across it 0.86 each on average; Sn2's valence shell holds 1.69 s and 2.56 p electrons, of which the p orbital along the axis of Vzz holds 0.77 electrons, and the two across it 0.90 each on average; Sn4's valence shell holds 1.74 s and 2.48 p electrons, of which the p orbital along the axis of Vzz holds 0.87 electrons, and the two across it 0.81 each on average. These counts move charge from anions to cations, so they compare only between sites with like neighbours, and to about 0.03 electron. In our tests such counts followed large changes of a gradient, but not always those of about 10%. In a few test crystals an s electron was worth about +3.6 mm/s of shift, and a p electron −0.4."]}, "run_times": {"this_property": ["r²SCAN single point with electric field gradients, 2 runs (12 atoms): 19 s (750 k-points) and 27 s (400 k-points) on 16 vCPUs.", "r²SCAN single point (12 atoms, 400 k-points): 31 s on 16 vCPUs (Intel Xeon).", "Together these used 21 vCPU-minutes."]}}